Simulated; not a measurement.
{"formula": "RbKAu2Te2", "space_group": "P-3m1", "property": "optical response and colour of a metal", "method": {"name": "r²SCAN+rVV10", "program": "dft", "known_error": "In our tests on 21 metals, its reflectance near 633 nm missed the measured one by 4 percentage points in the median, but by 19 to 28 in copper, TiN and AuAl₂, and in an earlier test by 38 in VN."}, "notes": ["The spectrum is that of independent particles, without local fields or spin–orbit coupling. The free electrons' damping isn't calculated, but taken as 0.1 eV. The transitions between bands are smeared by 0.1 eV, and their lifetimes, which would smooth peaks and dips, are left out.", "A reflectance is a flat surface's at normal incidence, and the colour is that of its mirror reflection in daylight. They and ε are means over polarisations. The film is free-standing and has that mean ε, and the sunlight is AM1.5G. The sphere is far smaller than the wavelength, and a value for a range is a mean over photon energy. The dip is the lowest clear local minimum from 390 to 750 nm, and its place is only rough.", "r²SCAN+rVV10 puts the filled d bands of Au too high, so any transitions from them begin too low, in a true metal by some tenths of an eV."], "caution": "Some of these results are doubtful; see the notes after them.", "values": {"unscreened_plasma_energy_of_free_electrons_eV": null, "polarisation_of_plasmon_and_onset": "none, as they are those of the mean ε", "lowest_plasmon_eV": null, "interband_onset_eV": null, "reflectance_percent": {"450 nm": 25, "550 nm": 23, "633 nm": 23, "650 nm": 23}, "permittivity_at_633_nm": {"ε1": 6.2, "ε2": 3.5}, "dip_in_reflectance": {"wavelength_nm": 660, "reflectance_percent": 23}, "interband_ε2": {"0.5 eV": 14, "0.75 eV": 8.2, "1 eV": 5.9, "1.25 eV": 4.7, "1.5 eV": 4.1, "2 eV": 3.5, "3 eV": 4.2, "5 eV": 4.6}, "colour_CIELAB": {"L*": 55, "a*": 1, "b*": -4, "C*": 4}, "sunlight_absorbed_by_an_opaque_piece_percent": 74, "daylight_through_a_10_nm_film_percent": 66, "width_of_hyperbolic_range_eV": 0.0, "absorption_of_a_small_sphere_in_water_um2_per_um3": {"400 to 700 nm": 6.1, "700 to 1350 nm": 4.9}, "mean_interband_ε2_from_800_to_2500_nm": 6.8}, "structure": {"cell": {"a": 4.702, "c": 9.881}, "sites": [["Rb", "1a", 0, 0, 0], ["K", "1b", 0, 0, 0.5], ["Au", "2d", "1/3", "2/3", 0.2609], ["Te", "2d", "1/3", "2/3", 0.7411]], "relaxed_in": "r²SCAN+rVV10", "starting_structure": "a calculated one from the Alexandria database"}, "ground_state": {"method": "r²SCAN+rVV10", "program": "dft", "energy_above_hull_meV_per_atom": 2, "magnetic_order": "none"}, "notes_on_the_results": {"notes": ["In this method it is a semimetal, whose few free carriers depend on how the Fermi level is smeared. Their plasma energy comes out about 0.7 eV (0.9 across c and 0.1 along c), which is too rough to count as a value, and the plasmon gets none either.", "Up to 8 eV, the mean ε₂ of the transitions between bands has local peaks of 12 at 3.5 eV and 5.4 at 5.7 eV. It is already over 1 at 0.3 eV, the lowest energy that is looked at, so no onset is given.", "At 633 nm, by axis, ε is 6.7 + 5.3i across c and 5.2 + 0.02i along c. Depending on the polarisation, it reflects 27% across c and 15% along c, a contrast of 11 points by the unrounded values.", "The absorption of a small sphere of it in water has no strong, clear peak between 0.5 and 5 eV, but rises to 71 μm² per μm³ by 5 eV. The sphere's plasmon needs ε₁ near −3.5 and a small ε₂.", "From 4.22 eV to 6.12 eV, ε₁ is negative for one polarisation and positive for another, and that is the widest of several such stretches. But to count as hyperbolic it has to be larger in size than ε₂ in both, and no such range is 0.05 eV wide. Within that stretch it comes nearest at 5.04 eV, where ε is −2.2 + 5.0i across c and 6.1 + 3.6i along c.", "The remaining notes are on the crystal's structure and ground state.", "The ground state's bands, in r²SCAN+rVV10, touch or overlap only slightly, and that functional can close a real gap."]}, "run_times": {"this_property": ["r²SCAN+rVV10 single point with independent-particle optics (6 atoms, 405 k-points, 96 bands, k·p interpolation between the k-points): 72 s on 4 vCPUs (Intel Xeon)."]}}